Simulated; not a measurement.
{"formula": "SrNiPdBi2", "space_group": "P2_1/m", "property": "relaxed structure and formation energy", "method": {"name": "r²SCAN", "program": "dft", "known_error": "On compounds other than oxides and halides in our tests, it missed measured formation enthalpies by 0.06 eV per atom and volumes by 1.6% on average. Its competing phases and elements may have used any of our builds. Put on one zero, their energies agreed within 0.13 meV per atom in nine of ten, but about one magnetic run in fifty ended in another state."}, "notes": ["A learned potential took the relaxation's first steps, and DFT finished it. No distortion of lower symmetry was looked for, except any that an order of spins or orbitals brings, so the crystal may be unstable against one.", "The values with spin–orbit coupling rest on a further run, with no atom moved. All the others leave it out. In our tests on four compounds of Pb, formation energies lay 0.12 eV per atom below measured enthalpies on average without the coupling, and 0.03 below with it.", "The hull is built from a list of measured and predicted phases of these elements, in the same method. Most of those were relaxed by a learned potential and then loosely by DFT, which in a few left the potential's cell as it was.", "In our tests the cohesive energies of 22 transition metals missed by 0.4 eV per atom on average, and a compound carries its elements' errors in proportion.", "Without spin–orbit coupling, which lowers free atoms of Tl, Pb, Bi and Po, the cohesive energy is too high.", "The states at the Fermi level are averaged over about 0.1 eV.", "A label such as Bi1 counts that element's sites, in the structure's order.", "Our list of phases has no other structure of this formula, so none was compared."], "values": {"formation_energy_eV_per_atom": -0.49, "energy_above_hull_meV_per_atom": 45, "cohesive_energy_eV_per_atom": 3.51, "band_gap_eV": 0.0, "states_at_fermi_level_per_eV_per_atom": 0.48, "unenhanced_sommerfeld_coefficient_mJ_per_K2_per_mol_of_atoms": 1.13, "density_g_per_cm3": 9.33, "volume_Å3_per_atom": 23.87, "magnetic_order": "none", "formation_energy_with_spin_orbit_eV_per_atom": -0.446, "band_gap_with_spin_orbit_eV": 0.0, "states_at_fermi_level_with_spin_orbit_per_eV_per_atom": 0.52, "dimensions_of_bonding": 3, "is_polar": false, "nearest_neighbours_Å": {"Ni–Bi": 2.58, "Pd–Bi": 2.76, "Sr–Pd": 3.28}, "neighbours": {"Sr": "4 Pd (1 at 3.28, 2 at 3.44 and 1 at 3.65 Å), 8 Bi at 3.51 to 3.65 Å and 4 Ni (2 at 3.71 and 2 at 3.73 Å) [1 more Bi at 3.91 Å]", "Ni": "5 Bi at 2.58 to 2.69 Å and 4 Sr (2 at 3.71 and 2 at 3.73 Å)", "Pd": "4 Bi (1 at 2.76, 2 at 2.80 and 1 at 2.83 Å), 2 Pd at 3.14 Å and 4 Sr (1 at 3.28, 2 at 3.44 and 1 at 3.65 Å)", "Bi1": "1 Ni at 2.58 Å, 4 Pd (1 at 2.76, 2 at 2.80 and 1 at 2.83 Å) and 4 Sr (2 at 3.51 and 2 at 3.59 Å) [1 more Sr at 3.91 Å]", "Bi2": "4 Ni (2 at 2.66, 1 at 2.68 and 1 at 2.69 Å), 4 Bi (2 at 3.39 and 2 at 3.40 Å) and 4 Sr (3 at 3.61 and 1 at 3.65 Å)"}, "lowest_mixture_of_other_formulas": [{"formula": "Sr2Pd3Bi4", "space_group": "I4/mmm", "share_of_atoms": 0.45, "formation_energy_eV_per_atom": -0.656, "structure_is_by_analogy": true}, {"formula": "Sr2Bi3", "space_group": "Pnna", "share_of_atoms": 0.25, "formation_energy_eV_per_atom": -0.841, "structure_is_from": "the Materials Project"}, {"formula": "Ni", "share_of_atoms": 0.2}, {"formula": "PdBi", "space_group": "P6_3/mmc", "share_of_atoms": 0.1, "formation_energy_eV_per_atom": -0.298, "structure_is_from": "the Materials Project"}], "energy_above_that_mixture_meV_per_atom": 45}, "structure": {"cell": {"a": 4.822, "b": 4.771, "c": 10.377, "beta": 91.15}, "sites": [["Sr", "2e", 0.2434, 0.25, 0.2388], ["Ni", "2e", 0.2521, 0.25, 0.6141], ["Pd", "2e", 0.7887, 0.25, 0.9998], ["Bi", "2e", 0.2738, 0.25, 0.863], ["Bi", "2e", 0.7491, 0.25, 0.5003]], "relaxed_in": "r²SCAN", "before_relaxation": {"source": "a calculated one, made by putting other elements into a structure from the Materials Project or the Crystallography Open Database and relaxing it with the learned potential PET-OMat", "space_group": "P2_1/m", "cell": {"a": 4.839, "b": 4.767, "c": 10.569, "beta": 91.6}, "sites": [["Sr", "2e", 0.2414, 0.25, 0.2409], ["Ni", "2e", 0.2561, 0.25, 0.6171], ["Pd", "2e", 0.7889, 0.25, 0.9998], ["Bi", "2e", 0.2749, 0.25, 0.8633], ["Bi", "2e", 0.7501, 0.25, 0.501]]}}, "notes_on_the_results": {"notes": ["The formation energy is relative to fcc Sr (ferromagnetic in r²SCAN, unlike the real metal; the moments lower that metal by about 8 meV per Sr atom), ferromagnetic fcc Ni, fcc Pd (ferromagnetic in r²SCAN, unlike the real metal; the moments lower that metal by about 10 meV per Pd atom) and rhombohedral Bi.", "No lower state came from starting with parallel or opposed spins."]}, "run_times": {"relaxation_and_ground_state": ["The learned potential PET-OMat, first guess at the structure, which DFT may not use (10 atoms): 8 s on 4 vCPUs (AMD EPYC).", "r²SCAN single point, 9 runs: from 10 s (10 atoms, 40 k-points, spin-polarised) to 2.3 min (20 atoms, 72 k-points, spin-polarised, light settings) on 4 vCPUs (Intel Xeon), summing to 7.3 min.", "r²SCAN single point, 4 runs: from 10 s to 16 s (both of those: 10 atoms, 144 k-points, spin-polarised, light settings) on 16 vCPUs (AMD EPYC), summing to 55 s.", "r²SCAN relaxation (10 atoms, 168 k-points, 4 steps): 7 s on 16 vCPUs (AMD EPYC).", "r²SCAN single point with band energies (10 atoms, 196 k-points, bands at 282 k-points): 12 s on 16 vCPUs (AMD EPYC).", "r²SCAN single point with density of states (10 atoms, 72 k-points, 576-point k-mesh for the density of states): 22 s on 4 vCPUs (AMD EPYC 9R45).", "r²SCAN+SOC single point with density of states (10 atoms, 72 k-points, 576-point k-mesh for the density of states): 32 s on 16 vCPUs (AMD EPYC).", "Together these used 59 vCPU-minutes."]}}